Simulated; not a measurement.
{"material": "amorphous SiO₂/largely crystalline HfO₂ with an oxide layer of 50% Tm and 50% Zr", "family": "dipole layers between amorphous silica and largely crystalline hafnia", "design": {"dopant": "Tm", "codopant": "Zr", "share": 50}, "added_cations_1e14_per_cm2": {"Tm": 3.63, "Zr": 3.63}, "method": "Learned potentials made this structure. NEP89 quenched the two films, and PET-MAD relaxed them, and then, with every mass set to 25 u, melted the middle of the stack at 5000 K, held it at 3200 K for 4.5 ps, cooled it to 1400 K in 9 ps and then to 100 K, and relaxed it. r²SCAN in our DFT code at 500 eV (PAW, Γ point, dipole correction) then relaxed it for up to 12 steps, towards 0.12 eV/Å. Atoms tagged 0 stayed where the potentials put them, and those tagged 2 moved as one body. The undoped stacks' and crystalline oxides' values were calculated beforehand in our DFT code, with the same PAW files. A threshold shift is the vacuum step of a blank, which is the same stack with a layer of HfO₂, less this stack's. The learned potential is poor for open 4f shells, so it melted Lu in place of Tm, and only the DFT relaxation tells the two apart. There Tm is trivalent, with its 4f electrons held in the core, so their levels are left out of the gap.", "check_against_measurements": "This method missed its check: for six elements, differences between mean shifts were 0.32 V off, where 0.25 was allowed and predicting no change gives 0.44. That supports a large change's direction, and not its size. The other quantities are unchecked. No measured shift was compared for Tm. No measured shift was compared for Zr.", "limits": "There is no silicon channel, gate metal or fixed charge, and the layer was put at the interface by hand. The potentials have no explicit long-range electrostatics. PET-MAD's energies favour large dipoles more than r²SCAN's do, so it probably exaggerates differences between layers. The slab's free faces can set its gap. The melt's height is fixed by an assumed volume for each oxide, which the added thickness mostly repeats.", "note": "This is one small glass. Its step scatters from glass to glass by 0.6 to 1.2 V, depending on the layer, so only the mean of many is a prediction. A state's shares are as our DFT code divides it among the atoms, and another division would give other shares.", "caution": "Some of these results are doubtful; see the notes after them.", "zero_of_the_shifts": "The blank only adds HfO₂ to HfO₂, which should shift nothing, yet its vacuum step lies 0.26 ± 0.05 V from that of the stack with no layer, for an unknown cause. So the zero of these shifts is unsure by about that much, and those from the blank were mostly more negative than the measured ones. This layer's mean shift is negative from the blank and positive from the stack with no layer, so the calculation doesn't show which way it moves a threshold.", "threshold_shift_of_all_cells_V": {"mean": -0.135, "standard_error": 0.071, "cells": 128, "mean_from_the_stack_with_no_layer": 0.13}, "r2SCAN": {"vacuum_step_hafnia_less_silica_eV": -1.022, "slab_gap_eV": 4.144, "highest_filled_state_shares": {"O": 0.95, "Si": 0.0, "Hf": 0.05, "Zr": 0.0, "Tm": 0.0}, "lowest_empty_state_shares": {"O": 0.39, "Si": 0.0, "Hf": 0.3, "Zr": 0.31, "Tm": 0.0}, "threshold_shift_V": -0.528, "largest_force_left_eV_per_angstrom": 0.348, "dopants": {"Tm": {"effective_coordination_number": 5.2, "oxygen_bond_angstrom": 2.215, "share_of_its_oxygens_on_Si": 0.71, "share_of_its_oxygens_on_Hf": 0.29}, "Zr": {"effective_coordination_number": 5.02, "oxygen_bond_angstrom": 2.066, "share_of_its_oxygens_on_Si": 0.42, "share_of_its_oxygens_on_Hf": 0.68}}, "Si_O_Si_bridges": 39, "oxygens_on_one_Si": 18, "O_O_bonds": 0}, "structure_from_the_learned_potentials": {"cell_angstrom": [10.5, 10.5, 29.0], "elements": "O O Si O O O O O O O Si O O O Si Si O O Si Si O O Si Si O O Si O Si Si O Si Si Si Si Si O Si Si O Si O Si O O O O O Si O O O O O O Si O O O O O O O Si O O Si O O O O O Hf O O Hf O O O O O Hf Hf Hf O Hf O O O O Hf O O O Hf O O Hf Hf O O O O O O O Hf O O O Hf Hf Hf O O O O O O O O Hf O O O Hf Hf Hf O Hf O Hf O O Hf O O O O Hf Hf Hf O O O Zr O Zr Tm Tm O O O O O Tm O Zr O O Zr O Tm O O O", "tags": "0101110100101101000010010111110001110000000001010000111101111101111110002112122122111122222122111122112112122111211221212211211212222112112212211111111111111111111111", "positions_angstrom": [[8.918, 8.432, 8.285], [3.771, 9.954, 14.984], [9.775, 1.052, 7.051], [7.886, 0.301, 10.547], [5.609, 7.632, 12.305], [5.283, 0.653, 11.126], [4.837, 8.443, 7.883], [2.011, 6.882, 10.476], [6.283, 1.078, 8.498], [0.777, 1.049, 6.464], [6.624, 9.103, 16.519], [5.702, 6.305, 5.454], [1.626, 7.767, 14.298], [4.869, 6.736, 9.877], [7.134, 6.383, 6.326], [4.806, 0.651, 15.26], [3.78, 4.45, 5.199], [2.109, 9.531, 5.339], [1.842, 8.138, 6.18], [5.511, 2.351, 7.853], [10.486, 5.83, 14.255], [2.535, 3.349, 7.153], [4.111, 5.93, 5.85], [6.192, 3.576, 11.742], [6.579, 3.515, 7.63], [9.011, 4.826, 11.574], [0.33, 1.815, 9.786], [1.518, 4.645, 12.087], [1.848, 8.502, 10.499], [9.473, 7.738, 9.661], [4.159, 5.885, 7.474], [8.142, 3.76, 7.352], [2.794, 3.078, 8.722], [0.002, 7.472, 14.536], [2.432, 5.388, 10.95], [9.535, 4.668, 10.065], [8.94, 2.442, 6.751], [2.239, 0.499, 6.037], [9.228, 8.556, 6.694], [8.087, 7.658, 5.924], [5.133, 6.892, 8.317], [8.111, 5.044, 6.327], [3.501, 2.99, 5.888], [4.367, 2.756, 8.922], [4.866, 2.257, 6.378], [9.951, 6.176, 9.544], [2.849, 6.98, 5.531], [4.697, 3.0, 12.113], [3.508, 9.333, 8.212], [3.264, 0.193, 7.318], [6.653, 6.576, 7.869], [2.259, 8.384, 7.749], [8.54, 8.044, 10.929], [0.104, 3.411, 10.104], [0.283, 1.126, 11.252], [4.548, 1.396, 12.382], [0.204, 7.961, 6.237], [2.629, 4.422, 9.675], [6.759, 2.698, 10.514], [3.693, 5.782, 11.983], [2.994, 1.052, 12.747], [6.485, 7.969, 15.383], [8.663, 4.085, 8.863], [6.589, 1.096, 10.158], [3.08, 9.352, 9.793], [8.065, 10.374, 13.298], [5.147, 6.406, 11.441], [1.88, 1.869, 9.26], [5.022, 4.65, 15.066], [9.102, 10.183, 6.442], [2.8, 1.732, 5.106], [9.939, 0.973, 8.671], [10.384, 7.94, 23.467], [5.919, 8.826, 17.958], [10.308, 4.062, 17.665], [6.883, 2.692, 23.47], [0.194, 6.345, 18.66], [1.636, 3.985, 23.842], [3.383, 1.216, 22.08], [9.578, 8.255, 13.486], [10.382, 9.191, 21.884], [3.383, 2.69, 23.468], [8.814, 2.926, 17.212], [9.333, 7.613, 18.022], [8.55, 0.032, 20.204], [8.876, 4.655, 13.558], [8.634, 1.546, 23.894], [3.383, 6.467, 22.082], [6.884, 6.466, 22.082], [8.632, 9.235, 23.842], [8.634, 5.354, 22.369], [8.859, 2.577, 19.375], [10.384, 6.469, 22.078], [1.632, 1.544, 23.892], [10.458, 0.662, 19.509], [7.031, 3.754, 17.83], [2.862, 7.637, 18.675], [10.26, 4.194, 19.664], [3.384, 7.94, 23.469], [5.133, 1.544, 23.893], [1.776, 10.329, 20.187], [1.182, 2.413, 19.82], [10.383, 1.218, 22.081], [3.123, 4.044, 18.105], [7.579, 6.075, 14.054], [5.134, 6.794, 23.894], [3.592, 3.809, 16.063], [6.882, 9.19, 21.885], [10.382, 3.941, 21.887], [5.246, 6.003, 17.295], [6.675, 5.532, 15.889], [2.094, 5.932, 18.144], [6.885, 7.939, 23.469], [4.976, 2.614, 19.849], [7.166, 3.322, 13.025], [5.129, 3.985, 23.842], [8.63, 3.986, 23.844], [6.134, 0.065, 15.973], [6.884, 1.217, 22.082], [10.382, 9.432, 18.289], [8.636, 6.794, 23.894], [5.133, 0.104, 22.369], [7.828, 6.425, 17.364], [5.579, 5.184, 20.103], [3.383, 3.94, 21.884], [6.751, 3.518, 19.797], [6.83, 9.447, 19.828], [1.632, 0.105, 22.366], [8.599, 1.299, 15.864], [5.133, 5.355, 22.369], [5.133, 9.234, 23.842], [8.632, 0.106, 22.369], [6.883, 3.939, 21.886], [1.746, 9.115, 11.978], [3.056, 3.213, 19.917], [1.631, 9.235, 23.84], [2.403, 5.617, 16.176], [8.529, 5.026, 20.251], [3.384, 9.189, 21.884], [10.384, 2.69, 23.47], [6.191, 6.635, 18.855], [1.632, 5.355, 22.369], [1.632, 6.794, 23.894], [6.149, 5.137, 11.425], [1.792, 4.969, 20.132], [3.541, 9.077, 19.854], [0.309, 8.725, 9.957], [2.193, 9.724, 13.823], [2.236, 5.63, 14.01], [9.426, 9.895, 11.632], [10.347, 1.321, 17.602], [5.449, 1.125, 13.775], [4.203, 1.891, 16.056], [9.704, 2.667, 13.554], [8.142, 3.967, 15.462], [7.34, 8.094, 13.374], [2.306, 3.528, 14.498], [7.942, 1.657, 14.031], [0.703, 0.067, 14.743], [5.064, 10.445, 20.207], [9.958, 10.268, 16.399], [5.237, 7.91, 20.137], [1.247, 2.585, 12.83], [10.2, 7.947, 16.065], [7.934, 7.815, 19.492], [8.186, 9.324, 16.948]]}, "structure_after_r2SCAN": {"cell_angstrom": [10.5, 10.5, 29.0], "elements": "O O Si O O O O O O O Si O O O Si Si O O Si Si O O Si Si O O Si O Si Si O Si Si Si Si Si O Si Si O Si O Si O O O O O Si O O O O O O Si O O O O O O O Si O O Si O O O O O Hf O O Hf O O O O O Hf Hf Hf O Hf O O O O Hf O O O Hf O O Hf Hf O O O O O O O Hf O O O Hf Hf Hf O O O O O O O O Hf O O O Hf Hf Hf O Hf O Hf O O Hf O O O O Hf Hf Hf O O O Zr O Zr Tm Tm O O O O O Tm O Zr O O Zr O Tm O O O", "tags": "0101110100101101000010010111110001110000000001010000111101111101111110002112122122111122222122111122112112122111211221212211211212222112112212211111111111111111111111", "positions_angstrom": [[8.918, 8.432, 8.285], [4.316, 9.66, 14.709], [9.775, 1.052, 7.051], [8.008, 0.203, 10.458], [5.717, 7.483, 12.355], [5.425, 0.577, 11.051], [4.837, 8.443, 7.883], [2.065, 6.849, 10.546], [6.283, 1.078, 8.498], [0.777, 1.049, 6.464], [7.121, 9.368, 16.452], [5.702, 6.305, 5.454], [1.892, 7.665, 14.161], [4.905, 6.724, 9.885], [7.134, 6.383, 6.326], [5.133, 0.493, 15.101], [3.78, 4.45, 5.199], [2.109, 9.531, 5.339], [1.842, 8.138, 6.18], [5.511, 2.351, 7.853], [10.725, 5.771, 14.184], [2.535, 3.349, 7.153], [4.111, 5.93, 5.85], [6.391, 3.518, 11.699], [6.579, 3.515, 7.63], [9.123, 4.884, 11.495], [0.365, 1.81, 9.744], [1.611, 4.522, 12.043], [1.884, 8.465, 10.48], [9.511, 7.706, 9.621], [4.159, 5.885, 7.474], [8.142, 3.76, 7.352], [2.794, 3.078, 8.722], [0.258, 7.417, 14.34], [2.487, 5.332, 10.936], [9.609, 4.677, 9.987], [8.94, 2.442, 6.751], [2.239, 0.499, 6.037], [9.228, 8.556, 6.694], [8.087, 7.658, 5.924], [5.133, 6.892, 8.317], [8.111, 5.044, 6.327], [3.501, 2.99, 5.888], [4.367, 2.756, 8.922], [4.866, 2.257, 6.378], [10.029, 6.166, 9.429], [2.849, 6.98, 5.531], [4.882, 2.958, 12.056], [3.508, 9.333, 8.212], [3.264, 0.193, 7.318], [6.653, 6.576, 7.869], [2.259, 8.384, 7.749], [8.614, 7.984, 10.917], [0.152, 3.408, 10.001], [0.379, 1.1, 11.189], [4.753, 1.356, 12.295], [0.204, 7.961, 6.237], [2.645, 4.448, 9.613], [6.933, 2.625, 10.478], [3.79, 5.675, 11.95], [3.232, 0.93, 12.666], [7.146, 8.337, 15.259], [8.663, 4.085, 8.863], [6.726, 1.034, 10.103], [3.109, 9.325, 9.791], [8.321, 10.397, 13.254], [5.246, 6.315, 11.415], [1.919, 1.841, 9.239], [5.62, 4.079, 15.216], [9.102, 10.183, 6.442], [2.8, 1.732, 5.106], [9.939, 0.973, 8.671], [11.324, 7.885, 23.127], [6.249, 9.083, 17.782], [10.997, 3.91, 17.312], [7.823, 2.638, 23.129], [1.134, 6.176, 18.262], [2.576, 3.931, 23.501], [4.323, 1.162, 21.74], [9.829, 8.162, 13.29], [11.322, 9.137, 21.543], [4.324, 2.636, 23.127], [9.478, 2.794, 17.036], [10.114, 7.356, 17.824], [9.493, -0.012, 19.903], [9.142, 4.547, 13.449], [9.574, 1.492, 23.554], [4.323, 6.413, 21.742], [7.825, 6.412, 21.741], [9.572, 9.181, 23.501], [9.574, 5.3, 22.029], [9.458, 2.599, 19.101], [11.324, 6.415, 21.738], [2.572, 1.49, 23.552], [11.406, 0.441, 19.239], [7.654, 3.791, 17.625], [3.648, 7.692, 18.389], [11.14, 4.164, 19.3], [4.324, 7.886, 23.128], [6.073, 1.49, 23.553], [2.76, 10.281, 19.814], [1.964, 2.332, 19.472], [11.323, 1.164, 21.741], [3.897, 3.881, 17.849], [7.817, 5.916, 14.123], [6.074, 6.74, 23.553], [3.924, 3.482, 15.859], [7.823, 9.136, 21.545], [11.323, 3.887, 21.547], [5.845, 6.024, 17.29], [7.161, 5.144, 15.974], [3.128, 5.9, 17.915], [7.825, 7.885, 23.128], [5.747, 2.438, 19.498], [7.392, 3.28, 12.96], [6.069, 3.931, 23.502], [9.57, 3.932, 23.503], [6.609, 0.326, 15.799], [7.824, 1.163, 21.742], [11.113, 9.232, 18.013], [9.576, 6.74, 23.554], [6.073, 0.05, 22.028], [8.515, 6.306, 17.146], [6.363, 5.012, 19.902], [4.323, 3.886, 21.543], [7.495, 3.306, 19.561], [7.78, 9.446, 19.426], [2.572, 0.05, 22.026], [9.158, 1.186, 15.735], [6.073, 5.3, 22.029], [6.073, 9.18, 23.502], [9.572, 0.051, 22.028], [7.823, 3.885, 21.545], [1.75, 9.134, 11.931], [3.858, 3.065, 19.656], [2.572, 9.181, 23.499], [3.105, 5.491, 15.958], [9.508, 5.114, 19.895], [4.324, 9.135, 21.544], [11.324, 2.636, 23.129], [7.054, 6.474, 18.773], [2.573, 5.301, 22.029], [2.572, 6.74, 23.554], [6.277, 5.073, 11.348], [2.689, 4.897, 19.824], [4.57, 9.079, 19.422], [0.366, 8.672, 9.89], [2.573, 9.585, 13.694], [2.448, 5.506, 13.923], [9.591, 9.862, 11.596], [11.026, 1.191, 17.41], [5.69, 1.134, 13.662], [4.228, 1.495, 15.958], [9.907, 2.593, 13.406], [8.598, 3.71, 15.322], [7.591, 7.912, 13.263], [2.57, 3.399, 14.347], [8.088, 1.603, 14.074], [1.154, 0.041, 14.586], [6.09, 10.431, 19.959], [10.441, 10.175, 16.255], [6.127, 7.816, 19.891], [1.428, 2.39, 12.803], [10.439, 7.974, 15.841], [8.745, 7.721, 19.256], [8.578, 9.576, 17.214]]}, "notes_on_the_results": {"known_limit": "Where our DFT code holds a lanthanide's 4f shell in the core, it uses pslibrary's PAW files with an added f projector. That projector was set by agreement with VASP, so a repeat in VASP isn't wholly independent. "}, "run_times": ["melt and quench of 2 cells with the learned potential PET-MAD, 64 runs (166 atoms): 2,627 to 6,850 s each on 4 vCPUs (AMD EPYC, Intel Xeon).", "r²SCAN relaxation in our DFT code, 128 runs (166 atoms): 137 to 1,995 s each on 16 vCPUs (AMD EPYC, Intel Xeon).", "HSE06 single point in our DFT code, 4 runs (166 atoms): 693 to 1,357 s each on 16 vCPUs (AMD EPYC, Intel Xeon)."]}